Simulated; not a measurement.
{"material": "amorphous Si₆₃Al₂₁P₁₆ oxide", "family": "silicate glasses and oxynitrides", "design": {"base": "Si", "second": "P", "second_percent": 16, "third": "Al", "third_percent": 21, "fourth": null, "fourth_percent": 0, "nitrogen": 0}, "nominal_atomic_percent": {"Al": 7.06, "O": 66.39, "P": 5.38, "Si": 21.18}, "method": "One cell of this glass, which learned potentials quenched from the melt and DFT then relaxed. One cell's values scatter about the glass's. Springs kept the hot anions from pairing. So fast a quench leaves more disorder than a real glass has, and the composition may really crystallise or unmix. VASP then calculated the cells in r²SCAN+rVV10 at one k-point, without spin. A cell counts as relaxed if no force is over 0.15 eV/Å. A learned potential proposes how the ions follow a strain or a field, and directions in which it slides are pinned. That can leave one cell's modulus a fifth too high. The moduli are Voigt's averages, an upper bound. Neighbours are counted within 1.32 times the cation's usual distance to its three nearest anions, and their means are over the cations. The mean bond length averages each kind of bond's median. The formation energy is from the elements' crystals and molecules, whose runs had their own cutoff and k-meshes, with no correction. The electrons' responses are plain r²SCAN's. The spectrum is of independent electrons on a finer mesh, with the empty bands raised by HSE06's shift. Tauc's line is fitted where α is 30,000 to 200,000 per cm, and no gap is given where it ends well below the cells' lowest transitions. The index is at 633 nm, from ε∞ in a finite field, with that spectrum's dispersion.", "check_against_measurements": {"summary": "Against measurements on dense films and bulk glasses of oxides and oxynitrides, this method's mean error, and its root-mean-square error in a change, were: density 1% low and 5% (45 cases); Young's modulus 18% low and 21% (29 cases); index 1% high and 3% (34 cases); dielectric constant κ 3% low and 37% (76 cases); Tauc gap 13% low and 23% (31 cases, and 1 with no value). Over amorphous materials of all sorts, they were 1% high and 2% for 50 bond lengths, and 1% high and 13% for 53 coordination numbers. No formation energy or thermal conductivity was compared.", "properties": {"density": {"bar": "met", "least_change_taken_as_resolved": "12%"}, "Young's modulus": {"bar": "missed, with an error in a change of 21% (23% among films), against a bar of 11% and 64% for predicting no change", "least_change_taken_as_resolved": "26%"}, "refractive index": {"bar": "missed, with an error in a change of 4.1% among films, against a bar of 3.5% and 19% for predicting no change", "least_change_taken_as_resolved": "7%"}, "dielectric constant κ": {"bar": "missed, with an error in a change of 37% (45% among films), against a bar of 15% and 90% for predicting no change", "least_change_taken_as_resolved": "57%"}, "Tauc gap": {"bar": "missed, with an error in a change of 23%, against a bar of 9% and 39% for predicting no change", "least_change_taken_as_resolved": "26%"}, "mean bond length": {"bar": "missed, with an error in a change of 2.7% among films, against a bar of 2% and 22% for predicting no change", "least_change_taken_as_resolved": "4%"}, "mean coordination number": {"bar": "missed, with an error in a change of 13% (15% among films), against a bar of 10% and 69% for predicting no change", "least_change_taken_as_resolved": "17%"}}}, "atoms_in_the_cell": {"Al": 7, "O": 65, "P": 5, "Si": 21}, "density_g_per_cm3": 2.174, "youngs_modulus_gpa": 54.089, "mean_coordination": 4.0, "mean_bond_length_angstrom": 1.629, "formation_energy_ev_per_atom": -2.887, "static_dielectric_constant": 3.891, "refractive_index": 1.456, "tauc_gap_ev": 7.034, "bulk_modulus_gpa": 31.286, "shear_modulus_gpa": 22.316, "electronic_dielectric_constant": 2.099, "hse06_gap_between_levels_at_gamma_ev": 5.716, "failures": [], "structure_from_the_learned_potential": {"cubic_cell_side_angstrom": 11.529, "positions_angstrom": {"Al": [[6.769, 1.626, 2.723], [9.755, 8.784, 2.213], [6.699, 9.956, 2.03], [1.807, 9.764, 2.741], [0.442, 6.672, 10.626], [8.08, 1.508, 7.625], [2.556, 0.597, 4.523]], "O": [[9.253, 1.093, 8.8], [4.219, 11.383, 4.524], [9.383, 7.596, 5.677], [5.083, 11.28, 8.174], [7.178, 7.347, 8.188], [5.371, 6.218, 6.573], [8.655, 8.445, 9.898], [1.623, 4.991, 7.02], [0.013, 1.46, 10.065], [4.149, 7.945, 0.514], [4.299, 7.332, 4.433], [0.357, 7.201, 6.252], [7.024, 7.096, 4.719], [8.954, 5.336, 4.285], [7.299, 3.9, 10.752], [9.852, 7.176, 1.77], [5.996, 9.84, 0.472], [7.896, 5.528, 6.66], [8.334, 9.668, 2.217], [2.057, 8.589, 3.975], [4.185, 9.552, 9.983], [4.037, 1.908, 0.993], [8.818, 4.772, 1.153], [6.289, 4.738, 1.602], [3.411, 10.601, 2.355], [3.856, 0.567, 10.327], [10.261, 0.335, 4.437], [11.081, 9.618, 5.532], [5.816, 0.087, 2.483], [1.228, 11.103, 3.832], [11.066, 5.577, 0.046], [6.147, 4.945, 8.739], [10.941, 4.947, 2.63], [3.73, 4.209, 2.336], [7.249, 0.012, 7.052], [2.044, 1.798, 8.411], [6.217, 7.928, 10.346], [10.376, 8.662, 7.904], [4.944, 2.97, 10.213], [6.946, 9.792, 8.793], [11.151, 8.182, 10.491], [5.513, 5.08, 4.184], [5.485, 9.448, 3.257], [11.101, 9.666, 2.893], [0.698, 3.885, 9.1], [2.038, 6.791, 11.411], [10.363, 10.538, 9.836], [2.515, 10.788, 8.37], [2.039, 5.998, 4.637], [9.965, 2.878, 3.959], [0.074, 0.128, 7.82], [0.864, 6.295, 8.98], [2.873, 6.82, 2.258], [8.948, 1.972, 6.203], [11.312, 4.782, 5.232], [2.042, 0.664, 6.114], [3.047, 4.911, 9.093], [5.35, 2.681, 3.114], [6.907, 2.491, 8.441], [1.851, 8.872, 1.208], [7.868, 1.225, 3.928], [2.729, 1.902, 3.402], [7.476, 2.412, 1.38], [2.294, 2.643, 10.843], [5.827, 9.458, 6.517]], "P": [[4.665, 10.738, 3.225], [6.231, 10.507, 7.444], [2.682, 7.613, 0.944], [7.256, 8.372, 9.295], [1.681, 5.047, 8.596]], "Si": [[3.743, 2.573, 2.414], [10.297, 4.443, 4.02], [8.359, 6.387, 5.339], [3.808, 2.077, 10.909], [3.869, 10.948, 9.217], [5.537, 6.5, 4.988], [9.228, 1.611, 4.686], [10.236, 8.98, 9.49], [5.298, 4.367, 2.789], [6.324, 3.503, 9.512], [10.176, 5.631, 1.357], [7.512, 3.915, 0.814], [10.645, 0.454, 9.118], [10.693, 8.276, 6.364], [6.6, 5.902, 7.57], [11.209, 10.609, 4.265], [1.226, 2.449, 9.647], [2.795, 7.192, 3.884], [1.65, 0.443, 7.623], [0.923, 5.761, 5.787], [5.099, 8.896, 11.119]]}}, "structure_relaxed_by_dft": {"cubic_cell_side_angstrom": 11.465, "positions_angstrom": {"Al": [[6.668, 1.668, 2.766], [9.71, 8.76, 2.122], [6.643, 9.948, 1.978], [1.725, 9.731, 2.679], [0.505, 6.598, 10.589], [8.042, 1.473, 7.598], [2.514, 0.602, 4.496]], "O": [[9.156, 1.069, 8.835], [4.161, 11.3, 4.5], [9.341, 7.552, 5.666], [5.069, 11.159, 8.084], [7.202, 7.275, 8.145], [5.35, 6.162, 6.549], [8.661, 8.361, 9.869], [1.602, 4.922, 6.983], [0.002, 1.463, 10.066], [4.144, 7.838, 0.461], [4.227, 7.487, 4.602], [0.377, 7.17, 6.253], [6.979, 7.095, 4.703], [8.902, 5.342, 4.203], [7.298, 3.819, 10.676], [9.862, 7.153, 1.713], [5.916, 9.822, 0.432], [7.862, 5.459, 6.593], [8.279, 9.627, 2.13], [1.956, 8.581, 3.943], [4.17, 9.424, 9.858], [4.037, 1.828, 1.013], [8.73, 4.795, 1.155], [6.193, 4.752, 1.517], [3.351, 10.559, 2.322], [3.842, 0.504, 10.258], [10.137, 0.327, 4.383], [11.014, 9.575, 5.479], [5.757, 0.116, 2.485], [1.19, 11.081, 3.786], [10.972, 5.495, 11.43], [6.13, 4.911, 8.716], [10.901, 4.901, 2.567], [3.628, 4.201, 2.203], [7.253, 11.437, 7.007], [2.025, 1.773, 8.394], [6.238, 7.851, 10.307], [10.34, 8.651, 7.873], [4.934, 2.908, 10.181], [6.945, 9.706, 8.754], [11.184, 8.124, 10.435], [5.329, 5.241, 4.045], [5.429, 9.393, 3.186], [11.047, 9.643, 2.818], [0.723, 3.88, 9.088], [2.033, 6.609, 0.032], [10.322, 10.471, 9.86], [2.484, 10.701, 8.294], [2.06, 5.984, 4.631], [9.887, 2.872, 3.929], [0.033, 0.136, 7.817], [1.022, 6.273, 8.96], [3.012, 6.838, 2.335], [8.957, 1.972, 6.22], [11.244, 4.781, 5.181], [1.968, 0.676, 6.076], [3.118, 4.776, 8.978], [5.266, 2.759, 3.115], [6.835, 2.453, 8.353], [1.868, 8.778, 1.188], [7.742, 1.282, 4.0], [2.681, 1.918, 3.393], [7.415, 2.436, 1.438], [2.297, 2.593, 10.829], [5.871, 9.337, 6.467]], "P": [[4.601, 10.677, 3.189], [6.242, 10.398, 7.391], [2.714, 7.524, 0.987], [7.27, 8.291, 9.256], [1.743, 4.987, 8.544]], "Si": [[3.682, 2.576, 2.383], [10.241, 4.433, 3.962], [8.312, 6.361, 5.295], [3.807, 2.004, 10.869], [3.852, 10.836, 9.128], [5.471, 6.569, 4.986], [9.152, 1.623, 4.685], [10.231, 8.918, 9.469], [5.175, 4.434, 2.699], [6.291, 3.453, 9.455], [10.125, 5.595, 1.303], [7.448, 3.91, 0.805], [10.564, 0.451, 9.133], [10.647, 8.246, 6.336], [6.587, 5.841, 7.53], [11.126, 10.572, 4.217], [1.226, 2.434, 9.635], [2.784, 7.239, 3.94], [1.609, 0.434, 7.587], [0.93, 5.732, 5.76], [5.079, 8.814, 11.025]]}}, "run_times": ["melt and quench on the learned potential PET-MAD-S 1.6 (with VASP's single points, to correct its pressure), 6 runs (96 to 98 atoms): 5,807 to 12,824 s each on 4 vCPUs (AMD EPYC).", "r²SCAN+rVV10 relaxation in VASP, 6 runs (96 to 98 atoms): 258 to 2,753 s each on 16 vCPUs (AMD EPYC, Intel Xeon).", "r²SCAN response to a field in VASP, 4 runs (96 to 98 atoms): 1,095 to 1,918 s each on 16 vCPUs (AMD EPYC, Intel Xeon).", "r²SCAN+rVV10 force constants in VASP, 4 runs (96 to 98 atoms): 519 to 702 s each on 16 vCPUs (AMD EPYC).", "r²SCAN+rVV10 elastic constants in VASP, 6 runs (96 to 98 atoms): 699 to 1,317 s each on 16 vCPUs (AMD EPYC, Intel Xeon).", "HSE06 levels in VASP, 4 runs (96 to 98 atoms): 149 to 247 s each on 16 vCPUs (AMD EPYC, Intel Xeon).", "r²SCAN optical spectrum in VASP, 4 runs (96 to 98 atoms): 398 to 688 s each on 16 vCPUs (AMD EPYC, Intel Xeon).", "r²SCAN response to a field in VASP (again, by damped steps, as the Born charges had missed their sum rule) (98 atoms): 3,136 s on 16 vCPUs (AMD EPYC)."]}